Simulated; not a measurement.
{"title": "First ligand exchange, on hydroxylated α-Al₂O₃(0001), with 15.3 bridging OH per nm²: TiI₄ binds at O–H and loses I as HI", "sort": "first ligand exchange", "process": "Steps of this sort occur in a precursor's half-cycle of atomic layer deposition. These molecules and this surface are one of many combinations that were calculated for comparison, and need not be a working process.", "equation": "O–H* + TiI₄ → O–TiI₃* + HI", "notation": "A star marks what is bound to the surface.", "surface": "hydroxylated α-Al₂O₃(0001), with 15.3 bridging OH per nm²", "molecules": ["TiI₄, titanium tetraiodide", "HI, hydrogen iodide"], "series": [{"series": "on several surfaces: TiI₄ binds at X–H and loses I as HI", "what_changes": "the surface", "here": "hydroxylated α-Al₂O₃(0001), with 15.3 bridging OH per nm²"}, {"series": "on hydroxylated α-Al₂O₃(0001), with 15.3 bridging OH per nm²: MI₄ binds at O–H and loses I as HI", "what_changes": "the central atom M", "here": "Ti"}, {"series": "on hydroxylated α-Al₂O₃(0001), with 15.3 bridging OH per nm²: TiL₄ binds at O–H and loses L as HL", "what_changes": "the ligand L", "here": "I"}], "method": {"slab": "The slab was cut from the bulk crystal, with 4 Al–O₃–Al layers, of which the lowest is held. Each outer Al was replaced by three H. Its back is bare and relaxed. The cell has r²SCAN+rVV10's own lattice constants. For this record DFT relaxed all but the 35 held atoms of the slab's 154 (Al₄₉H₂₁O₈₄), in a periodic cell of 12.58 by 12.58 Å at 120° (1.37 nm²) that is 25 Å high. Any DFT that went into making the slab beforehand, as for its lattice constants, was done in our DFT code, another plane-wave PAW code.", "dft": "Plane-wave PAW DFT in VASP 6.6.1, with a cutoff of 500 eV, the Γ point alone, Gaussian smearing of 0.01 eV and a dipole correction. Each gas is one molecule in a box, at the same cutoff. The PAW datasets are VASP's Al, H_GW, I, O_GW_new and Ti_sv_GW, whose projectors are applied in real space on slabs. Structures were converged on r²SCAN+rVV10's own forces, to 0.03 eV/Å unless a doubt says otherwise, by our optimiser, in which a learned potential only chooses the next point. Each energy is then a single point from a fresh start, with its total moment held at a whole number. Where a closed shell on a slab had orbitals that polarise easily, or a narrow gap, a start with opposed moments was tried too, and a triplet if that won, if the gap was narrow or, in r²SCAN+rVV10, if one atom had filled and empty levels close together. A molecule with a small gap was tried at other total moments. Other methods began from r²SCAN+rVV10's moments, and on a slab kept an open shell's total. The lowest state is given, and that search can miss a lower one. The values in HSE06-D3(BJ), rev-vdW-DF2 and RPBE are such single points on r²SCAN+rVV10's structures, and not those methods' own minima or saddles. RPBE has no dispersion term, so can put a state that dispersion binds, as it does a large adsorbed molecule, far too high. Short launches in RPBE start each run, seed its spins, and print the charges of r²SCAN+rVV10's orbitals, which they then hold still. Their energies and forces, of which VASP can warn, aren't used.", "search": "Paths were searched with the potential PET-MAD (PET-MAD-S 1.6, learned from r²SCAN without spin), with D3(BJ) added. From 28 choices of reacting atoms it relaxed 201 poses with the bonds half made, tried to climb from 38 of them to saddles, and drove the bonds from 20 other starts, and found 4 paths, repeats included. The choices were of these sorts: at an OH bonded to two Al, with that group's own hydrogen; at an OH bonded to two Al, with the proton of a neighbour, an OH bonded to two Al; at an OH bonded to two Al, with that group's own hydrogen, from a start that also touches an OH bonded to two Al. A second learned potential made 171 further searches for saddles and relaxed 200 poses of the adsorbed gas. The path that is given began as the second potential's proposal. 5 of the lowest paths were then tried in DFT. The record gives one that runs downhill from the gas if there is one, and otherwise the lowest, preferring those without side reactions. Each saddle has a negative curvature in DFT, and was followed down on both sides. A lower path, or another reaction altogether, may exist. Any barrier between the gas and the path's start wasn't searched for in DFT.", "zero_point_terms": "They are harmonic, from the vibrations of 12 atoms at and around the reacting bonds, with all the others held. Each is for r²SCAN+rVV10's own states, and needn't suit a method whose value is between others. DFT's are from central differences of 0.03 Å, which soften the turning of an X–H, so that a free H₂'s or HF's reads up to about 200i cm⁻¹. "}, "known_errors": ["This sort of step missed our check against measurements. Against 4 measured apparent activation energies, of silanes with silica's OH and of water with Al–CH₃, with zero-point terms added, r²SCAN+rVV10 was off by 0.27 eV on average (31% of their mean size), and too low in 2. On the same structures the error was 0.26 eV (30%) in HSE06-D3(BJ), 0.28 eV (33%) in rev-vdW-DF2, 0.48 eV (56%) in RPBE. Of 5 differences over 0.3 eV between those cases, r²SCAN+rVV10 had the right sign in 3, and was off by 0.45 eV (55%) on average. One reference was measured in supercritical CO₂, and one is our slope through two measured rates. No barrier of a metal precursor, or on a nitride, was checked. As a rough test of energies, one molecule's ligand exchanges in r²SCAN+rVV10 released this share of a whole cycle's measured heat, which includes the film's condensation: 72% for Al₂O₃. These checks, and any counts of repeated searches, are from calculations in our DFT code, another code. On our DFT code's structures for 81 cases, VASP's barriers and energies differed from that code's by a mean 0.016 eV in r²SCAN+rVV10 (1.4% of their mean size), by 0.009 eV or less in HSE06-D3(BJ) and RPBE (under 1%), and by 0.031 eV in rev-vdW-DF2 (3%). In the 38 quickest of 64 cases that were repeated whole, r²SCAN+rVV10's values differed by a median 0.013 eV (1%). But three of those searches ended with another path or site, and had values up to fourfold, or 1.5 eV, apart.", "In 97 random steps of this kind, searched with one potential, a second search with twice the tries found a path more than 0.1 eV lower, or one with no barrier, in 16, where barriers averaged 0.9 eV. Three slower ones hadn't ended, and neither search can find a mechanism that wasn't among its routes.", "In our DFT code, a finer k-mesh moved barriers and reaction energies by under 0.01 eV on average (under 1%), and by 0.17 eV at most.", "Energies are electronic ones, extrapolated to no smearing, with no zero-point, thermal or entropy terms and no spin–orbit coupling. They hold for this slab and coverage, and the slab's size wasn't varied for this case."], "doubts": ["Some of these results are doubtful; see the notes after them."], "reacting_bonds": {"site_and_mechanism": "at an OH bonded to two Al, with the proton of a neighbour, an OH bonded to two Al", "bonds_to_form": ["H135–I156", "Ti155–O128"], "bonds_to_break": ["O114–H135"], "bonds_free_to_break_or_stay": ["Ti155–I156"]}, "outcome": "Two saddles were found on the path.", "values": [{"quantity": "barrier", "definition": "The energy of saddle 1 less that of the adsorbed complex. It's the path's largest rise from a minimum to a later saddle. The path itself starts 1.00 eV above the latter, and no barrier between those two was calculated. In RPBE, another of the path's saddles or minima gives a larger value, which is the one given.", "eV": {"r²SCAN+rVV10": 1.48, "HSE06-D3(BJ)": 1.71, "rev-vdW-DF2": 1.41, "RPBE": 1.15}, "agreement": "The slab's 3 methods with dispersion span 0.30 eV, or 20% of r²SCAN+rVV10's value.", "zero_point_term_to_add_eV": {"r²SCAN+rVV10": -0.04}}, {"quantity": "saddle's energy from the gas", "definition": "The energy of saddle 1 less that of the reactants apart. It's negative where the saddle lies below the gas's level. In RPBE, another of the path's saddles or minima gives a larger value, which is the one given.", "eV": {"r²SCAN+rVV10": -0.14, "HSE06-D3(BJ)": -0.59, "rev-vdW-DF2": -0.14, "RPBE": 1.48}, "agreement": "The slab's 3 methods with dispersion agree on the sign, and span 0.45 eV, or 321% of r²SCAN+rVV10's value. RPBE, without dispersion, has the opposite sign to r²SCAN+rVV10.", "zero_point_term_to_add_eV": {"r²SCAN+rVV10": -0.03}}, {"quantity": "reverse barrier, out of an earlier well", "definition": "The energy of saddle 1 less that of intermediate 2. It's the largest such rise on the way back from the path's end. In RPBE, another of the path's saddles or minima gives a larger value, which is the one given. Intermediate 2 comes before the step's own change is complete, and from the path's end back to it the largest rise is only 0.87 eV in r²SCAN+rVV10.", "eV": {"r²SCAN+rVV10": 1.41, "HSE06-D3(BJ)": 1.56, "rev-vdW-DF2": 1.33, "RPBE": 1.02}, "agreement": "The slab's 3 methods with dispersion span 0.23 eV, or 16% of r²SCAN+rVV10's value.", "zero_point_term_to_add_eV": {"r²SCAN+rVV10": -0.03}}, {"quantity": "largest rise", "definition": "Each method's own largest rise from one state to a later one, between the reactants and the products, among the states that it calculated. In r²SCAN+rVV10 it's from the adsorbed complex to saddle 1.", "eV": {"r²SCAN+rVV10": 1.48, "HSE06-D3(BJ)": 1.71, "rev-vdW-DF2": 1.41, "RPBE": 1.48}, "agreement": "The slab's 3 methods with dispersion span 0.30 eV, or 20% of r²SCAN+rVV10's value.", "zero_point_term_to_add_eV": {"r²SCAN+rVV10": -0.04}}, {"quantity": "adsorption energy", "definition": "The energy of the adsorbed complex less that of the reactants apart. It's negative where the gas binds, before it reacts. Places near the reacting sites were searched, and DFT also began from the lowest pose of a separate search over the whole face.", "eV": {"r²SCAN+rVV10": -1.62, "HSE06-D3(BJ)": -2.3, "rev-vdW-DF2": -1.55, "RPBE": 0.51}, "agreement": "The slab's 3 methods with dispersion agree on the sign, and span 0.75 eV, or 46% of r²SCAN+rVV10's value. RPBE, without dispersion, has the opposite sign to r²SCAN+rVV10.", "zero_point_term_to_add_eV": {"r²SCAN+rVV10": 0.01}}, {"quantity": "reaction energy", "definition": "The energy of the products apart less that of the reactants apart. It's negative where the step releases energy. The surface after was relaxed from this path's end, and may not be in its lowest form.", "eV": {"r²SCAN+rVV10": -0.81, "HSE06-D3(BJ)": -1.31, "rev-vdW-DF2": -0.74, "RPBE": 0.47}, "agreement": "The slab's 3 methods with dispersion agree on the sign, and span 0.57 eV, or 70% of r²SCAN+rVV10's value. RPBE, without dispersion, has the opposite sign to r²SCAN+rVV10.", "zero_point_term_to_add_eV": {"r²SCAN+rVV10": -0.18}}, {"quantity": "reaction energy to the lowest product found", "definition": "The same equation's energy, to the lowest product of a separate search over sites and conformers, which a learned potential proposed and DFT relaxed. No path to that product was calculated. This case's series take this value. Its route or site, before it relaxed: with the Ti set on three O of the face's, in a search over the places beside its anchor. In it O121 is bonded to Ti155, Al107 and Al100; Ti155 is bonded to O121, O128, O114, I158, I156 and I159.", "eV": {"r²SCAN+rVV10": -1.47, "HSE06-D3(BJ)": -1.98, "rev-vdW-DF2": -1.34, "RPBE": -0.05}, "agreement": "The slab's 3 methods with dispersion agree on the sign, and span 0.64 eV, or 44% of r²SCAN+rVV10's value. RPBE, without dispersion, has the same sign as r²SCAN+rVV10."}, {"quantity": "reaction energy before anything leaves", "definition": "The energy of the path's end less that of the reactants apart.", "eV": {"r²SCAN+rVV10": -1.29, "HSE06-D3(BJ)": -1.91, "rev-vdW-DF2": -1.22, "RPBE": 0.45}, "agreement": "The slab's 3 methods with dispersion agree on the sign, and span 0.69 eV, or 53% of r²SCAN+rVV10's value. RPBE, without dispersion, has the opposite sign to r²SCAN+rVV10.", "zero_point_term_to_add_eV": {"r²SCAN+rVV10": -0.16}}, {"quantity": "desorption energy of what leaves", "definition": "The energy of the products apart less that of the path's end. It includes the surface's relaxation afterwards, and no barrier to it was searched for.", "eV": {"r²SCAN+rVV10": 0.47, "HSE06-D3(BJ)": 0.6, "rev-vdW-DF2": 0.48, "RPBE": 0.02}, "agreement": "The slab's 3 methods with dispersion agree on the sign, and span 0.13 eV, or 28% of r²SCAN+rVV10's value.", "zero_point_term_to_add_eV": {"r²SCAN+rVV10": -0.02}}], "rate_constants": {"about": "log₁₀ of rates in s⁻¹ over one saddle at one site, by harmonic transition-state theory. Each takes its method's energies, and r²SCAN+rVV10's quantum vibrations of the atoms that the zero-point terms cover, with those under 50 cm⁻¹ raised to that. The spread is that of the methods with dispersion. It isn't the whole error, since tunnelling, other paths, anharmonic motion and the other atoms' entropy are left out. None is given where a barrier is too low for the theory, or from a molecule that the method binds by under 3kT. They haven't been checked against measurements, and aren't rates of growth or etching.", "tables": [{"of": "From the gas over saddle 1. It's for a free site and an ideal gas at 1 Torr, and holds while adsorbed molecules mostly desorb again. None is given where they would mostly fill the site. In RPBE another saddle or minimum gives a larger rise, so there the step is probably slower.", "rates": [{"celsius": 300, "log10_per_second": {"r²SCAN+rVV10": null, "HSE06-D3(BJ)": null, "rev-vdW-DF2": 0.8, "RPBE": -10.5}}, {"celsius": 400, "log10_per_second": {"r²SCAN+rVV10": 0.7, "HSE06-D3(BJ)": null, "rev-vdW-DF2": 0.7, "RPBE": -8.9}}]}, {"of": "From the adsorbed complex over saddle 1. The molecule can desorb instead, so this doesn't rank gases by how readily they react. In RPBE another saddle or minimum gives a larger rise, so there the step is probably slower.", "rates": [{"celsius": 100, "log10_per_second": {"r²SCAN+rVV10": -6.3, "HSE06-D3(BJ)": -9.4, "rev-vdW-DF2": -5.4, "RPBE": null}, "spread_in_decades": 4.0}, {"celsius": 200, "log10_per_second": {"r²SCAN+rVV10": -2.2, "HSE06-D3(BJ)": -4.6, "rev-vdW-DF2": -1.4, "RPBE": null}, "spread_in_decades": 3.2}, {"celsius": 300, "log10_per_second": {"r²SCAN+rVV10": 0.5, "HSE06-D3(BJ)": -1.5, "rev-vdW-DF2": 1.1, "RPBE": null}, "spread_in_decades": 2.6}, {"celsius": 400, "log10_per_second": {"r²SCAN+rVV10": 2.5, "HSE06-D3(BJ)": 0.7, "rev-vdW-DF2": 3.0, "RPBE": null}, "spread_in_decades": 2.3}]}, {"of": "Backwards from intermediate 2 over saddle 1. In RPBE another saddle or minimum gives a larger rise, so there the step is probably slower.", "rates": [{"celsius": 100, "log10_per_second": {"r²SCAN+rVV10": -5.8, "HSE06-D3(BJ)": -7.9, "rev-vdW-DF2": -4.7, "RPBE": null}, "spread_in_decades": 3.2}, {"celsius": 200, "log10_per_second": {"r²SCAN+rVV10": -1.8, "HSE06-D3(BJ)": -3.4, "rev-vdW-DF2": -0.9, "RPBE": null}, "spread_in_decades": 2.5}, {"celsius": 300, "log10_per_second": {"r²SCAN+rVV10": 0.9, "HSE06-D3(BJ)": -0.5, "rev-vdW-DF2": 1.6, "RPBE": null}, "spread_in_decades": 2.1}, {"celsius": 400, "log10_per_second": {"r²SCAN+rVV10": 2.7, "HSE06-D3(BJ)": 1.6, "rev-vdW-DF2": 3.3, "RPBE": null}, "spread_in_decades": 1.7}]}]}, "notes": ["Where two minima follow each other on the path, the saddle between them wasn't located. They can differ in conformation or in bonding.", "HSE06-D3(BJ)'s exact exchange is on VASP's coarser grid (PRECFOCK = Fast). "], "states": {"about": "All of these are r²SCAN+rVV10's, unless a key names another method. An atom's number is its place in the cell, and a bonded neighbour is any atom within about 1.3 times the sum of the covalent radii, which at a saddle can be a mere contact. Energies count from the surface before the step, with any arriving gas far away. An imaginary wavenumber is from DFT's curvature along a direction that the optimiser's model gave, so its size is roughly a lower limit. Stiff vibrations are the harmonic ones above 1300 cm⁻¹, of the atoms around the reacting bonds alone. A slab's gap and edges are those of the whole thin slab at its k-points, surface states and underside included, so they aren't the material's own. Where a molecule has no bound empty level, its LUMO is a state of its box. The dipole is the whole cell's, and is positive where its positive end is on top. Bader's charges are from VASP's smooth valence density, in basins that critic2 found, and in tests lay up to 0.23 e from those of our DFT code (about 6% of Si's, and 10% of H's). ", "in_order": [{"state": "the surface before the step", "is": "a minimum", "lengths_Å": {"O114–H135": 0.96}, "stiff_vibrations_per_cm": [3583, 3807], "bonded_neighbours_Å": {"O114": "H135 0.96, Al110 1.83, Al100 1.94", "O128": "H151 0.97, Al109 1.82, Al100 1.92", "H135": "O114 0.96"}, "bader_charges_e": {"O114": -1.45, "O128": -1.53, "H135": 0.61}, "gap_eV": {"r²SCAN+rVV10": 4.97, "HSE06-D3(BJ)": 5.65}, "band_edges_from_the_vacuum_eV": {"r²SCAN+rVV10": {"highest_filled": -5.57, "lowest_empty": -0.6}, "HSE06-D3(BJ)": {"highest_filled": -6.32, "lowest_empty": -0.67}}, "dipole_e_Å": 0.85}, {"state": "the arriving gas", "is": "a molecule of TiI₄", "lengths_Å": {"Ti155–I156": 2.54}, "bonded_neighbours_Å": {"Ti155": "I157 2.54, I156 2.54, I159 2.54, I158 2.54", "I156": "Ti155 2.54"}, "bader_charges_e": {"Ti155": 1.66, "I156": -0.41}, "homo_lumo_gap_eV": {"r²SCAN+rVV10": 2.64, "HSE06-D3(BJ)": 3.39}}, {"state": "the adsorbed complex", "is": "a minimum off the path, the lowest that was found with the gas whole, which may lie at another site", "energy_eV": -1.62, "lengths_Å": {"Ti155–I156": 2.88, "Ti155–O120": 2.14, "Ti155–O127": 2.18}, "stiff_vibrations_per_cm": [3598, 3822], "bonded_neighbours_Å": {"O120": "H147 0.99, Al106 1.92, Al99 1.99, Ti155 2.14", "O127": "H150 0.99, Al108 1.92, Al99 2.00, Ti155 2.18", "Ti155": "O120 2.14, O127 2.18, O113 2.23, I159 2.75, I157 2.84, I156 2.88, I158 2.91", "I156": "Ti155 2.88"}, "bader_charges_e": {"O120": -1.48, "O127": -1.48, "Ti155": 1.93, "I156": -0.5, "sum over the atoms from the gas": -0.05}, "gap_eV": {"r²SCAN+rVV10": 0.91, "HSE06-D3(BJ)": 1.84}, "dipole_e_Å": -0.58, "other_bonds_since_the_reactants": "O113–Ti155, O120–Ti155 and O127–Ti155 formed"}, {"state": "the path's start", "is": "a minimum", "energy_eV": -0.61, "lengths_Å": {"H135–I156": 2.83, "Ti155–O128": 4.18, "O114–H135": 0.96, "Ti155–I156": 2.55}}, {"state": "saddle 1", "is": "a saddle", "energy_eV": -0.14, "lengths_Å": {"H135–I156": 2.56, "Ti155–O128": 2.67, "O114–H135": 0.96, "Ti155–I156": 2.6}, "angles_deg": {"O114–H135–I156": 151, "Ti155–I156–H135": 80, "I156–Ti155–O128": 87}, "stiff_vibrations_per_cm": [3490, 3751], "bonded_neighbours_Å": {"O114": "H135 0.96, Al110 1.82, Al100 1.88", "O128": "H151 0.98, Al109 1.90", "H135": "O114 0.96", "Ti155": "I159 2.59, I156 2.60, I158 2.61, I157 2.62", "I156": "Ti155 2.60"}, "bader_charges_e": {"O114": -1.49, "O128": -1.47, "H135": 0.63, "Ti155": 1.72, "I156": -0.42}, "gap_eV": {"r²SCAN+rVV10": 1.6, "HSE06-D3(BJ)": 2.59}, "dipole_e_Å": 0.32, "other_bonds_since_the_reactants": "Al100–O128 parted"}, {"state": "intermediate 1", "is": "a minimum", "energy_eV": -0.31, "lengths_Å": {"H135–I156": 2.6, "Ti155–O128": 2.03, "O114–H135": 0.96, "Ti155–I156": 2.65}, "other_bonds_since_the_reactants": "Al100–O128 and Al109–O128 parted"}, {"state": "intermediate 2", "is": "a minimum", "energy_eV": -1.55, "lengths_Å": {"H135–I156": 4.33, "Ti155–O128": 2.14, "O114–H135": 0.99, "Ti155–I156": 5.73}, "stiff_vibrations_per_cm": [3125, 3360], "bonded_neighbours_Å": {"O114": "H135 0.99, Al110 1.89, Al100 2.02, Ti155 2.12", "O128": "H151 1.00, Al109 1.94, Al100 2.04, Ti155 2.14", "H135": "O114 0.99", "Ti155": "O114 2.12, O124 2.14, O128 2.14, I159 2.62, I157 2.65, I158 2.68", "I156": "none"}, "bader_charges_e": {"O114": -1.49, "O128": -1.48, "H135": 0.7, "Ti155": 1.94, "I156": -0.7}, "gap_eV": {"r²SCAN+rVV10": 0.71, "HSE06-D3(BJ)": 1.36}, "dipole_e_Å": -0.8, "other_bonds_since_the_reactants": "O114–Ti155 and O124–Ti155 formed, and Al103–O124 parted"}, {"state": "saddle 2", "is": "a saddle", "energy_eV": -0.42, "lengths_Å": {"H135–I156": 1.86, "Ti155–O128": 2.08, "O114–H135": 1.41, "Ti155–I156": 4.03}, "angles_deg": {"O114–H135–I156": 175, "Ti155–I156–H135": 29, "I156–Ti155–O128": 129}, "imaginary_wavenumber_per_cm": 931, "stiff_vibrations_per_cm": [3019], "bonded_neighbours_Å": {"O114": "Ti155 1.85, Al110 1.96", "O128": "H151 1.01, Al109 1.93, Al100 2.08, Ti155 2.08", "H135": "I156 1.86", "Ti155": "O114 1.85, O128 2.08, O124 2.35, I159 2.64, I157 2.67, I158 2.90", "I156": "H135 1.86"}, "bader_charges_e": {"O114": -1.24, "O128": -1.47, "H135": 0.3, "Ti155": 1.99, "I156": -0.36}, "gap_eV": {"r²SCAN+rVV10": 1.43, "HSE06-D3(BJ)": 2.23}, "dipole_e_Å": -0.7, "other_bonds_since_the_reactants": "O114–Ti155 and O124–Ti155 formed, and Al100–O114 parted"}, {"state": "the path's end", "is": "a minimum", "energy_eV": -1.29, "lengths_Å": {"H135–I156": 1.66, "Ti155–O128": 2.14, "O114–H135": 3.83, "Ti155–I156": 5.2}, "stiff_vibrations_per_cm": [1816, 3101], "bonded_neighbours_Å": {"O114": "Ti155 1.80, Al110 1.87, Al100 2.00", "O128": "H151 1.00, Al109 1.90, Al100 2.03, Ti155 2.14", "H135": "I156 1.66", "Ti155": "O114 1.80, O128 2.14, O124 2.15, I157 2.68, I159 2.76, I158 2.82", "I156": "H135 1.66"}, "bader_charges_e": {"O114": -1.31, "O128": -1.48, "H135": 0.04, "Ti155": 2.02, "I156": -0.09}, "gap_eV": {"r²SCAN+rVV10": 1.69, "HSE06-D3(BJ)": 2.56}, "dipole_e_Å": -0.52, "other_bonds_since_the_reactants": "O114–Ti155 and O124–Ti155 formed"}, {"state": "the surface after the step", "is": "a minimum", "lengths_Å": {"Ti155–O128": 2.13}, "stiff_vibrations_per_cm": [3104], "bonded_neighbours_Å": {"O114": "Ti155 1.81, Al110 1.86, Al100 2.00", "O128": "H151 1.00, Al109 1.90, Al100 2.04, Ti155 2.13", "Ti155": "O114 1.81, O128 2.13, O124 2.24, I159 2.68, I157 2.69, I158 2.84"}, "bader_charges_e": {"O114": -1.31, "O128": -1.48, "Ti155": 2.0}, "gap_eV": {"r²SCAN+rVV10": 1.74, "HSE06-D3(BJ)": 2.58}, "band_edges_from_the_vacuum_eV": {"r²SCAN+rVV10": {"highest_filled": -6.33, "lowest_empty": -4.59}, "HSE06-D3(BJ)": {"highest_filled": -6.74, "lowest_empty": -4.15}}, "dipole_e_Å": -0.47, "other_bonds_since_the_reactants": "O114–Ti155 and O124–Ti155 formed"}, {"state": "the leaving gas", "is": "a molecule of HI", "lengths_Å": {"H135–I156": 1.61}, "stiff_vibrations_per_cm": [2342], "bonded_neighbours_Å": {"H135": "I156 1.61", "I156": "H135 1.61"}, "bader_charges_e": {"H135": -0.04, "I156": 0.04}, "homo_lumo_gap_eV": {"r²SCAN+rVV10": 5.61, "HSE06-D3(BJ)": 6.2}}]}, "structures": {"about": "Positions in Å of the reacting groups and the atoms that hold them, with the vacuum along +z. The slab is periodic in its plane, so two bonded atoms may be printed a cell apart. The minima and saddles are r²SCAN+rVV10's.", "the path's start": "Al100 1.80 5.19 11.38; Al109 3.57 3.13 11.71; Al110 2.67 7.80 11.72; O114 1.54 6.66 12.59; O124 4.22 7.32 12.55; O128 3.17 4.65 12.63; H135 1.92 6.39 13.43; H151 3.92 5.27 12.64; Ti155 3.23 4.44 16.80; I156 2.84 6.85 16.07; I157 3.11 4.37 19.34; I158 5.56 3.64 16.12; I159 1.43 2.90 15.88", "saddle 1": "Al100 1.72 5.21 11.31; Al109 3.59 3.14 11.79; Al110 2.69 7.78 11.71; O114 1.57 6.62 12.54; O124 4.24 7.31 12.52; O128 3.28 4.52 13.06; H135 1.88 6.39 13.42; H151 4.02 5.15 12.94; Ti155 3.24 4.44 15.73; I156 2.91 7.02 15.68; I157 3.16 4.40 18.35; I158 5.68 3.52 15.74; I159 1.20 2.86 15.55", "saddle 2": "Al100 1.80 5.12 11.24; Al109 3.60 3.08 11.71; Al110 2.66 7.83 11.81; O114 1.76 6.79 13.21; O124 4.20 7.32 12.71; O128 3.32 4.75 12.61; H135 0.84 7.30 14.14; H151 4.23 5.11 12.41; Ti155 3.04 5.99 14.26; I156 -0.29 7.89 15.50; I157 3.63 8.03 15.87; I158 5.24 4.58 15.54; I159 1.47 4.48 15.76", "the path's end": "Al100 1.78 5.19 11.34; Al109 3.57 3.09 11.71; Al110 2.66 7.82 11.71; O114 1.68 6.61 12.74; O124 4.09 7.31 12.84; O128 3.29 4.73 12.63; H135 -0.65 6.93 15.76; H151 4.21 5.08 12.49; Ti155 2.77 6.18 14.11; I156 -1.62 8.28 15.94; I157 2.93 8.30 15.73; I158 4.73 4.79 15.58; I159 0.86 5.03 15.72"}, "notes_on_the_results": {"doubts": ["The path's start lies 1.00 eV above the adsorbed complex. No path up to it was converged, so a higher saddle may lie there. Or a much easier way may start from that complex."]}, "run_times": ["search for the step's paths with the learned potential PET-MAD and D3(BJ) (159 atoms): 10,068 s on 16 vCPUs (AMD EPYC).", "first guesses at the step's saddles with the learned potential PET-MAD and D3(BJ) (159 atoms): 661 s on 16 vCPUs (AMD EPYC).", "searches for saddles and their ends with a learned potential, and not DFT, 3 runs (159 atoms): 41 to 399 s each on one shared H100.", "turning groups about their bonds, with no energies: 4 s on 4 vCPUs (AMD EPYC).", "relaxations with a learned potential, and not DFT, 2 runs (157 to 159 atoms): 17 to 43 s each on one shared H100.", "checks of the proposed structures with the learned potential PET-MAD and D3(BJ), 2 runs (159 atoms): 34 to 1,225 s each on 8 vCPUs (AMD EPYC, Intel Xeon).", "r²SCAN+rVV10 relaxation in VASP, with the learned potential PET-MAD choosing the steps, 12 runs (154 to 159 atoms): 467 to 4,705 s each on 32 vCPUs (AMD EPYC, Intel Xeon).", "r²SCAN+rVV10 single point in VASP, after a rough start in RPBE, 18 runs (154 to 159 atoms): 377 to 2,892 s each on 32 vCPUs (AMD EPYC, Intel Xeon).", "r²SCAN+rVV10 relaxation of a molecule in VASP, with the learned potential PET-MAD choosing the steps, 2 runs (2 to 5 atoms): 64 to 262 s each on 8 vCPUs (AMD EPYC, Intel Xeon).", "r²SCAN+rVV10 single point of a molecule in VASP, after a rough start in RPBE, 2 runs (2 to 5 atoms): 104 to 774 s each on 8 vCPUs (Intel Xeon).", "r²SCAN+rVV10 search for saddles and their ends in VASP, with the learned potential PET-MAD choosing the steps (159 atoms): 24,757 s on 32 vCPUs (Intel Xeon).", "search for the lowest product with the learned potential PET-MAD and D3(BJ) (159 atoms): 708 s on 16 vCPUs (AMD EPYC).", "relaxations with the learned potential PET-MAD and D3(BJ) (157 atoms): 286 s on 16 vCPUs (AMD EPYC).", "rev-vdW-DF2 single point in VASP, after a rough start in RPBE, 8 runs (154 to 159 atoms): 347 to 1,406 s each on 16 vCPUs (AMD EPYC).", "RPBE single point in VASP, after a rough start in RPBE, 8 runs (154 to 159 atoms): 199 to 1,297 s each on 16 vCPUs (AMD EPYC, Intel Xeon).", "HSE06-D3(BJ) single point in VASP, after a rough start in RPBE, 8 runs (154 to 159 atoms): 907 to 13,167 s each on 32 vCPUs (AMD EPYC).", "rev-vdW-DF2 single point of a molecule in VASP, after a rough start in RPBE, 2 runs (2 to 5 atoms): 27 to 556 s each on 8 vCPUs (AMD EPYC).", "RPBE single point of a molecule in VASP, after a rough start in RPBE, 2 runs (2 to 5 atoms): 15 to 346 s each on 8 vCPUs (AMD EPYC).", "HSE06-D3(BJ) single point of a molecule in VASP, after a rough start in RPBE, 2 runs (2 to 5 atoms): 20 to 986 s each on 8 vCPUs (AMD EPYC).", "r²SCAN+rVV10 force constants by finite differences in VASP, 7 runs (154 to 159 atoms): 4,406 to 11,495 s each on 32 vCPUs (AMD EPYC).", "r²SCAN+rVV10 force constants by finite differences in VASP, 2 runs (2 to 5 atoms): 208 to 1,336 s each on 8 vCPUs (AMD EPYC)."]}